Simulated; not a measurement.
{"subject": "A step of wet etching: the Ti–O bond of Ti(OH)₃–OTi(OH)₃, attacked in water by HF₂⁻, with 4 further water molecules", "context": "The cluster is a free molecule that stands for one site of TiO₂, with no lattice to hold it. A metal starts with at most four neighbours here, fewer than it has in many solids, and so may react far more easily than its film. Its levels include its uptake of water, which is taken to be fast, so they aren't like for like with a nonmetal's. It can take up only the case's own few waters, which it shares with any second metal, so it may still have too few. The etchant is met in buffered and dilute HF. Clusters and etchants are crossed systematically, so this needn't be a workable etch, and one step's rate isn't a film's etch rate.", "cluster_smiles": "[OH][Ti]([OH])([OH])[O:2][Ti:1]([OH])([OH])[OH]", "etchant_smiles": "[F-:3].F", "numbered_atoms": "1 is the centre, 2 leaves it, and 3 or an atom like it attacks. Protons on N, O, S and halogens are free to move, so the names are of the starting forms.", "total_charge": -1, "method": {"search": "A learned potential (OrbMol-v2), with a correction for the solvent that we fitted to DFT, searched at random for the complexes, intermediates and saddles, with protons passing directly or by way of the other molecules. It kept only paths on which the named etchant breaks the named bond, though a water may bind the centre too, and which leave the cluster's other bonds whole. So an attack by another of the molecules, on another bond or on a capping group may be faster. It also left out structures with a further bridge to a metal, which can be much lower. Most of that search ran on a quicker network that we taught to copy the potential, which then refined the lowest. A second search tried more of the waters on each metal, and other ways of sharing them and their protons, at the minima and saddles of the likelier paths, and a third did so again at those that then seemed to decide the barrier. DFT converged those that seemed clearly lower, and ωB97M-V chose among them. B3LYP-D4 binds each of a metal's ligands about 10 kJ/mol more weakly than ωB97M-V. That, and its liking for H₃O⁺, were then allowed for in choosing those forms, the paths and the side wells. All structures are closed shells, so no path by way of radicals, or of the solid's own electrons and holes, was searched.", "structures_and_vibrations": "B3LYP-D4 in PySCF, in a C-PCM continuum of water with SMD's radii (but at least 2 Å for metals), then converged the lowest candidates, followed each saddle downhill to both its ends by relaxations in short steps, and gave the vibrations, by differences of its forces. Its basis is def2-SVP on H to F, and def2-TZVP on heavier atoms without the main groups' f functions, with diffuse functions on N, chalcogens and halogens. Every structure, vibration and energy here is from DFT or beyond. ", "energies": "Final energies are single points by PySCF, in the def2-TZVPD basis with density fitting, in SMD's continuum of water at 25 °C, with SMD18's radii for Br and I and at least 2 Å for each metal. Elements past Kr have def2's scalar-relativistic core potentials, and there is no other relativity, no spin–orbit coupling and no counterpoise correction. The second continuum is C-PCM, with 1.2 times the van der Waals radii (1.32 Å for H, and at least 2.4 Å for metals) and no surface tensions. The values in a vacuum are on the same structures. There most ions with two or more negative charges don't bind their last electrons, which only the basis holds in. CCSD(T) is a composite estimate of its basis limit in a vacuum, with ωB97M-V's solvation energy added: Hartree–Fock in quadruple zeta, MP2's correlation extrapolated from triple and quadruple zeta (both by PySCF), and Psi4's DLPNO-CCSD(T) less its local MP2 in triple zeta, with its normal cut-offs, but for a tight one on pairs and looser ones on triples. The bases are jun-cc-pV(n+d)Z for H, B to F and Al to Cl, cc-pwCVnZ for the d block, and aug-cc-pwCVnZ less its highest diffuse shell for the heavier p block, with core potentials from Cu on. The d block's outer cores and the heavier p block's d shells are correlated, and other cores are frozen. On 14 small reactions of ours, the local approximation was 0.014 eV (0.6% of their mean size) from canonical CCSD(T) on average, and at most 0.04 eV (3%), and bound every complex a little too weakly.", "charges_and_bond_orders": "Charges, Wiberg's bond orders (both in intrinsic atomic orbitals) and frontier levels are ωB97M-V's in SMD. Atoms are numbered by their lines in that point's own structure, and angles are in degrees.", "free_energies": "A free energy adds to each method's energy the zero-point and thermal terms of a rigid rotor and harmonic oscillator, with Grimme's free-rotor entropy for soft modes, at 1 mol/L. Each state is the lowest arrangement that was found for it, with no symmetry number or entropy of conformers, so values are for one bond. Changes of conformer and of hydrogen bonds, the moves of protons away from an intermediate's centre or within the reactants' and products' complexes, and a metal's uptake of water are all taken to be fast.", "barriers_and_rates": "The barrier is the largest rise in free energy along the path, from the separate reactants, their complex, or any intermediate that is reached before that rise's top. B3LYP-D4, with estimated thermal terms, judges which minima off the path are so reached. But where such a minimum seemed deep enough to raise the barrier, and its way in lay within about 30 kJ/mol of that top, ωB97M-V at 25 °C settles it for all methods. Every method's barrier is along the path that is lowest by ωB97M-V, which needn't be its own lowest. Rates are Eyring's, with no tunnelling or recrossing. The continuum is that of pure water at 25 °C at every temperature, which is a rough stand-in for a hot or concentrated bath, and its own entropy is counted in the energy. Bringing molecules together costs a gas's entropy here, so a barrier from the separate reactants probably grows too fast with temperature, by roughly 15 kJ/mol in 100 K, and these rates give no reliable activation energy."}, "known_errors": "These calculations missed their check against measurements, in every method. On 31 measured rates of molecules in water, ωB97M-V's barriers are 13 kJ/mol (17%) off on average, which is over a hundredfold in rate. It orders 49 of 53 clearly different pairs of molecules' rates rightly, but its differences are about as far off as the measured ones are large. Against 19 etch rates of Si, Ge and their compounds, each taken as one site's barrier, it's 27 kJ/mol (30%) off, and orders only 16 of 21 clear pairs rightly, so it doesn't predict selectivities. Its 22 activation energies are 30 kJ/mol (51%) too low on average. No molecule tested an oxidation, fluoride's attack on Si, or any bond of Si or Ge but Si–O, and nothing tested HfO₂, ZrO₂, a low-k film or any III–V compound but AlN. For metals, ωB97M-V's barriers are 15 kJ/mol (29%) too low on average for eight exchanges on dissolved Al and Ga. Against nine etch rates of metals' oxides they are 44 (54%) too low, and order only 8 of 14 clear pairs rightly. In our own tests, three new searches in place of the one, with an earlier and less thorough way of following them up, moved 102 barriers by 4 kJ/mol (6%) on average, 13 of them by over 10, and by at most 26. Converging and vibrating the structures again in a triple-zeta basis on every atom moved 21 smaller cases' barriers by 1.2 kJ/mol (1.4%) on average, and by at most 4. The forces leave out the grid's response. Adding it, on a finer grid, moved 34 structures' free energies by 0.3 kJ/mol on average (0.4% of a typical barrier), and by at most 3.", "separate_reactants": {"about": "The zero of every level is the cluster alone at 1 mol/L, and the etchant together with its waters at 1 mol/L, each in the continuum. Its metal has taken up no more water there, so the other levels include any that it then binds. The etchant's waters are arranged as in a further search, for forms with fewer hydrogen bonds, whose softer vibrations lower the free energy. ", "cluster": {"centre": "Ti6", "centre's_charge": 1.53, "centre's_neighbours": [{"atoms": "Ti6–O5", "group": "O(Ti), which leaves", "length_ang": 1.803, "bond_order": 0.99, "charge": -0.75, "hydrogen_bonds_accepted": 0}, {"atoms": "Ti6–O7", "group": "OH", "length_ang": 1.813, "bond_order": 0.99, "charge": -0.79, "hydrogen_bonds_accepted": 0, "angle_from_the_leaving_atom": 113}, {"atoms": "Ti6–O8", "group": "OH", "length_ang": 1.843, "bond_order": 0.87, "charge": -0.8, "hydrogen_bonds_accepted": 1, "angle_from_the_leaving_atom": 102}, {"atoms": "Ti6–O9", "group": "OH", "length_ang": 1.822, "bond_order": 0.96, "charge": -0.8, "hydrogen_bonds_accepted": 0, "angle_from_the_leaving_atom": 112}], "highest_filled_eV": -11.124, "lowest_empty_eV": 0.459}, "etchant_with_its_waters": {"molecules": "HF₂⁻ + 4 H₂O", "highest_filled_eV": -11.241, "imaginary_modes_counted_as_real_per_cm": ["29i", "7i"]}}, "mechanism": "binding first: the metal takes a new group, beside its waters or in place of one, and the bond breaks afterwards", "lowest_path_found": [{"point": "the reactants' complex", "molecules": "Ti₂H₁₃O₁₀⁺ + 2 F⁻ + H₂O", "free_energy_at_25_C_kJ_per_mol": {"ωB97M-V": 4.4, "PBE0-D3(BJ)": 15.5, "r²SCAN-D4": -3.6, "LC-ωPBE-D3(BJ)": 7.8, "ωB97M-V in C-PCM": -0.9}, "energy_without_thermal_terms_by_ωB97M-V_kJ_per_mol": -111.6, "centre": "Ti6", "centre's_charge": 1.44, "centre's_neighbours": [{"atoms": "Ti6–O5", "group": "O(Ti), which leaves", "length_ang": 1.76, "bond_order": 1.24, "charge": -0.74, "hydrogen_bonds_accepted": 0}, {"atoms": "Ti6–O7", "group": "OH₂", "length_ang": 2.163, "bond_order": 0.32, "charge": -0.76, "hydrogen_bonds_accepted": 0, "angle_from_the_leaving_atom": 93}, {"atoms": "Ti6–O8", "group": "OH", "length_ang": 1.868, "bond_order": 0.88, "charge": -0.83, "hydrogen_bonds_accepted": 0, "angle_from_the_leaving_atom": 102}, {"atoms": "Ti6–O9", "group": "OH", "length_ang": 1.822, "bond_order": 1.01, "charge": -0.81, "hydrogen_bonds_accepted": 0, "angle_from_the_leaving_atom": 104}, {"atoms": "Ti6–O12", "group": "OH₂", "length_ang": 2.307, "bond_order": 0.2, "charge": -0.73, "hydrogen_bonds_accepted": 0, "angle_from_the_leaving_atom": 164}, {"atoms": "Ti6–O15", "group": "OH₂", "length_ang": 2.242, "bond_order": 0.26, "charge": -0.75, "hydrogen_bonds_accepted": 0, "angle_from_the_leaving_atom": 89}]}, {"point": "saddle 1", "what": "Between the two ends of its descents, Ti6–F10 forms.", "unstable_mode_per_cm": "123i", "that_mode_mostly_changes": ["Ti6–F10"], "free_energy_at_25_C_kJ_per_mol": {"ωB97M-V": 5.0, "PBE0-D3(BJ)": 10.8, "r²SCAN-D4": -11.6, "LC-ωPBE-D3(BJ)": 13.0, "ωB97M-V in C-PCM": -13.4}, "energy_without_thermal_terms_by_ωB97M-V_kJ_per_mol": -105.1, "centre": "Ti6", "centre's_charge": 1.5, "centre's_neighbours": [{"atoms": "Ti6–O5", "group": "O(Ti), which leaves", "length_ang": 1.809, "bond_order": 0.94, "charge": -0.74, "hydrogen_bonds_accepted": 0}, {"atoms": "Ti6–O7", "group": "OH", "length_ang": 1.833, "bond_order": 0.95, "charge": -0.82, "hydrogen_bonds_accepted": 0, "angle_from_the_leaving_atom": 116}, {"atoms": "Ti6–O8", "group": "OH", "length_ang": 1.845, "bond_order": 0.87, "charge": -0.82, "hydrogen_bonds_accepted": 1, "angle_from_the_leaving_atom": 107}, {"atoms": "Ti6–O9", "group": "OH", "length_ang": 1.824, "bond_order": 0.99, "charge": -0.79, "hydrogen_bonds_accepted": 0, "angle_from_the_leaving_atom": 106}, {"atoms": "Ti6–F10", "group": "F", "length_ang": 2.729, "bond_order": 0.08, "charge": -0.68, "hydrogen_bonds_accepted": 3, "angle_from_the_leaving_atom": 81}]}, {"point": "intermediate 1", "what": "an intermediate with the bond whole, and a new group other than water on the metal", "molecules": "Ti₂H₁₁O₉F + F⁻ + 2 H₂O", "free_energy_at_25_C_kJ_per_mol": {"ωB97M-V": -31.5, "PBE0-D3(BJ)": -19.3, "r²SCAN-D4": -43.4, "LC-ωPBE-D3(BJ)": -22.1, "ωB97M-V in C-PCM": -43.6}, "energy_without_thermal_terms_by_ωB97M-V_kJ_per_mol": -143.1, "centre": "Ti6", "centre's_charge": 1.5, "centre's_neighbours": [{"atoms": "Ti6–O5", "group": "O(Ti), which leaves", "length_ang": 1.89, "bond_order": 0.74, "charge": -0.74, "hydrogen_bonds_accepted": 0}, {"atoms": "Ti6–O7", "group": "OH", "length_ang": 1.873, "bond_order": 0.86, "charge": -0.83, "hydrogen_bonds_accepted": 0, "angle_from_the_leaving_atom": 94}, {"atoms": "Ti6–O8", "group": "OH₂", "length_ang": 2.201, "bond_order": 0.29, "charge": -0.75, "hydrogen_bonds_accepted": 0, "angle_from_the_leaving_atom": 88}, {"atoms": "Ti6–O9", "group": "OH", "length_ang": 1.813, "bond_order": 1.05, "charge": -0.79, "hydrogen_bonds_accepted": 0, "angle_from_the_leaving_atom": 96}, {"atoms": "Ti6–F11", "group": "F", "length_ang": 1.875, "bond_order": 0.64, "charge": -0.59, "hydrogen_bonds_accepted": 0, "angle_from_the_leaving_atom": 162}, {"atoms": "Ti6–O12", "group": "OH₂", "length_ang": 2.267, "bond_order": 0.24, "charge": -0.74, "hydrogen_bonds_accepted": 0, "angle_from_the_leaving_atom": 81}]}, {"point": "saddle 2", "what": "Between the two ends of its descents, Ti6–F10 forms.", "unstable_mode_per_cm": "72i", "that_mode_mostly_changes": ["Ti6–F10"], "free_energy_at_25_C_kJ_per_mol": {"ωB97M-V": -8.1, "PBE0-D3(BJ)": 4.2, "r²SCAN-D4": -14.7, "LC-ωPBE-D3(BJ)": -3.3, "ωB97M-V in C-PCM": -17.2}, "energy_without_thermal_terms_by_ωB97M-V_kJ_per_mol": -118.8, "centre": "Ti6", "centre's_charge": 1.41, "centre's_neighbours": [{"atoms": "Ti6–O5", "group": "O(Ti), which leaves", "length_ang": 1.9, "bond_order": 0.7, "charge": -0.72, "hydrogen_bonds_accepted": 0}, {"atoms": "Ti6–O7", "group": "O", "length_ang": 1.65, "bond_order": 1.89, "charge": -0.71, "hydrogen_bonds_accepted": 0, "angle_from_the_leaving_atom": 104}, {"atoms": "Ti6–O8", "group": "OH₂", "length_ang": 2.105, "bond_order": 0.36, "charge": -0.75, "hydrogen_bonds_accepted": 0, "angle_from_the_leaving_atom": 90}, {"atoms": "Ti6–F10", "group": "F", "length_ang": 2.767, "bond_order": 0.07, "charge": -0.69, "hydrogen_bonds_accepted": 3, "angle_from_the_leaving_atom": 81}, {"atoms": "Ti6–F11", "group": "F", "length_ang": 1.887, "bond_order": 0.58, "charge": -0.58, "hydrogen_bonds_accepted": 1, "angle_from_the_leaving_atom": 94}, {"atoms": "Ti6–O13", "group": "OH₂", "length_ang": 2.165, "bond_order": 0.3, "charge": -0.73, "hydrogen_bonds_accepted": 0, "angle_from_the_leaving_atom": 159}]}, {"point": "intermediate 2", "what": "an intermediate with the bond whole, and a new group other than water on the metal", "molecules": "Ti₂H₇O₇F₂⁻ + 4 H₂O", "free_energy_at_25_C_kJ_per_mol": {"ωB97M-V": -54.2, "PBE0-D3(BJ)": -40.3, "r²SCAN-D4": -58.4, "LC-ωPBE-D3(BJ)": -44.7, "ωB97M-V in C-PCM": -62.3}, "energy_without_thermal_terms_by_ωB97M-V_kJ_per_mol": -162.8, "centre": "Ti6", "centre's_charge": 1.51, "centre's_neighbours": [{"atoms": "Ti6–O5", "group": "O(Ti), which leaves", "length_ang": 1.747, "bond_order": 1.26, "charge": -0.72, "hydrogen_bonds_accepted": 0}, {"atoms": "Ti6–O7", "group": "OH", "length_ang": 1.857, "bond_order": 0.91, "charge": -0.82, "hydrogen_bonds_accepted": 0, "angle_from_the_leaving_atom": 101}, {"atoms": "Ti6–O8", "group": "OH₂", "length_ang": 2.223, "bond_order": 0.27, "charge": -0.75, "hydrogen_bonds_accepted": 0, "angle_from_the_leaving_atom": 92}, {"atoms": "Ti6–O9", "group": "OH₂", "length_ang": 2.329, "bond_order": 0.2, "charge": -0.73, "hydrogen_bonds_accepted": 0, "angle_from_the_leaving_atom": 173}, {"atoms": "Ti6–F10", "group": "F", "length_ang": 1.886, "bond_order": 0.6, "charge": -0.58, "hydrogen_bonds_accepted": 1, "angle_from_the_leaving_atom": 99}, {"atoms": "Ti6–F11", "group": "F", "length_ang": 1.888, "bond_order": 0.59, "charge": -0.58, "hydrogen_bonds_accepted": 1, "angle_from_the_leaving_atom": 99}]}, {"point": "saddle 3", "what": "Between the two ends of its descents, Ti6–O5 breaks.", "unstable_mode_per_cm": "30i", "that_mode_mostly_changes": ["O5–Ti6"], "free_energy_at_25_C_kJ_per_mol": {"ωB97M-V": -13.1, "PBE0-D3(BJ)": 8.1, "r²SCAN-D4": -14.0, "LC-ωPBE-D3(BJ)": -9.1, "ωB97M-V in C-PCM": -20.9}, "energy_without_thermal_terms_by_ωB97M-V_kJ_per_mol": -122.7, "centre": "Ti6", "centre's_charge": 1.43, "centre's_neighbours": [{"atoms": "Ti6–O5", "group": "O(Ti), which leaves", "length_ang": 2.957, "bond_order": 0.06, "charge": -0.69, "hydrogen_bonds_accepted": 1}, {"atoms": "Ti6–O7", "group": "O", "length_ang": 1.658, "bond_order": 1.84, "charge": -0.76, "hydrogen_bonds_accepted": 0, "angle_from_the_leaving_atom": 174}, {"atoms": "Ti6–O8", "group": "OH₂", "length_ang": 2.168, "bond_order": 0.3, "charge": -0.75, "hydrogen_bonds_accepted": 0, "angle_from_the_leaving_atom": 78}, {"atoms": "Ti6–O9", "group": "OH", "length_ang": 1.954, "bond_order": 0.61, "charge": -0.86, "hydrogen_bonds_accepted": 1, "angle_from_the_leaving_atom": 75}, {"atoms": "Ti6–F10", "group": "F", "length_ang": 1.913, "bond_order": 0.55, "charge": -0.6, "hydrogen_bonds_accepted": 1, "angle_from_the_leaving_atom": 84}, {"atoms": "Ti6–F11", "group": "F", "length_ang": 1.899, "bond_order": 0.57, "charge": -0.63, "hydrogen_bonds_accepted": 0, "angle_from_the_leaving_atom": 75}]}, {"point": "the products' complex", "molecules": "TiH₃O₃F₂⁻ + TiH₄O₄ + 4 H₂O", "free_energy_at_25_C_kJ_per_mol": {"ωB97M-V": -18.8, "PBE0-D3(BJ)": -19.3, "r²SCAN-D4": -31.0, "LC-ωPBE-D3(BJ)": -16.0, "ωB97M-V in C-PCM": -25.9}, "energy_without_thermal_terms_by_ωB97M-V_kJ_per_mol": -125.1, "centre": "Ti6", "centre's_charge": 1.5, "centre's_neighbours": [{"atoms": "Ti6–O5", "group": "OH(Ti), which leaves", "length_ang": 3.78, "bond_order": 0, "charge": -0.78, "hydrogen_bonds_accepted": 0}, {"atoms": "Ti6–O7", "group": "O", "length_ang": 1.689, "bond_order": 1.58, "charge": -0.75, "hydrogen_bonds_accepted": 2}, {"atoms": "Ti6–O8", "group": "OH₂", "length_ang": 2.142, "bond_order": 0.32, "charge": -0.74, "hydrogen_bonds_accepted": 0}, {"atoms": "Ti6–O9", "group": "OH", "length_ang": 1.902, "bond_order": 0.74, "charge": -0.84, "hydrogen_bonds_accepted": 1}, {"atoms": "Ti6–F10", "group": "F", "length_ang": 1.901, "bond_order": 0.56, "charge": -0.59, "hydrogen_bonds_accepted": 1}, {"atoms": "Ti6–F11", "group": "F", "length_ang": 1.876, "bond_order": 0.64, "charge": -0.6, "hydrogen_bonds_accepted": 0}]}], "barrier": {"at_25_C_kJ_per_mol": {"ωB97M-V": 41.1, "PBE0-D3(BJ)": 48.4, "r²SCAN-D4": 44.4, "LC-ωPBE-D3(BJ)": 35.6, "ωB97M-V in C-PCM": 41.4}, "range_over_the_methods_kJ_per_mol": 12.8, "that_range_as_percent_of_ωB97M-V's_barrier": 31, "by_ωB97M-V_it_runs": "from intermediate 2 to saddle 3", "its_parts_by_ωB97M-V_kJ_per_mol": {"energy_in_a_vacuum": 164.9, "the_continuum": -124.9, "zero_point_energy": -3.2, "thermal_enthalpy": -3.1, "minus_T_times_entropy": 7.3}, "the_same_rise_by_the_structures'_B3LYP-D4_kJ_per_mol": 38.2}, "rates": [{"celsius": 25, "barrier_by_ωB97M-V_kJ_per_mol": 41.1, "log10_of_the_rate_per_second_with_1_mol_per_L_of_etchant": {"ωB97M-V": 5.6, "PBE0-D3(BJ)": 4.3, "r²SCAN-D4": 5.0, "LC-ωPBE-D3(BJ)": 6.6, "ωB97M-V in C-PCM": 5.5}}, {"celsius": 80, "barrier_by_ωB97M-V_kJ_per_mol": 42.3, "log10_of_the_rate_per_second_with_1_mol_per_L_of_etchant": {"ωB97M-V": 6.6, "PBE0-D3(BJ)": 5.5, "r²SCAN-D4": 6.1, "LC-ωPBE-D3(BJ)": 7.4, "ωB97M-V in C-PCM": 6.6}}], "ways_into_side_wells": [{"from": "intermediate 2", "to": "an intermediate with the bond whole, and a new group other than water on the metal", "point": "saddle 4", "what": "Between the two ends of its descents, H28 moves from O14 to O5.", "unstable_mode_per_cm": "753i", "that_mode_mostly_changes": ["O5–H28", "O14–H28"], "free_energy_at_25_C_kJ_per_mol": {"ωB97M-V": -4.8, "PBE0-D3(BJ)": -4.3, "r²SCAN-D4": -24.2, "LC-ωPBE-D3(BJ)": -1.7, "ωB97M-V in C-PCM": -19.6}, "energy_without_thermal_terms_by_ωB97M-V_kJ_per_mol": -110.7, "centre": "Ti6", "centre's_charge": 1.56, "centre's_neighbours": [{"atoms": "Ti6–O5", "group": "O(Ti), which leaves", "length_ang": 1.942, "bond_order": 0.64, "charge": -0.83, "hydrogen_bonds_accepted": 1}, {"atoms": "Ti6–O7", "group": "OH", "length_ang": 1.91, "bond_order": 0.75, "charge": -0.83, "hydrogen_bonds_accepted": 1, "angle_from_the_leaving_atom": 90}, {"atoms": "Ti6–O8", "group": "OH₂", "length_ang": 2.248, "bond_order": 0.25, "charge": -0.74, "hydrogen_bonds_accepted": 0, "angle_from_the_leaving_atom": 85}, {"atoms": "Ti6–O9", "group": "OH", "length_ang": 1.875, "bond_order": 0.85, "charge": -0.79, "hydrogen_bonds_accepted": 1, "angle_from_the_leaving_atom": 98}, {"atoms": "Ti6–F10", "group": "F", "length_ang": 1.889, "bond_order": 0.62, "charge": -0.6, "hydrogen_bonds_accepted": 0, "angle_from_the_leaving_atom": 92}, {"atoms": "Ti6–F11", "group": "F", "length_ang": 1.884, "bond_order": 0.64, "charge": -0.59, "hydrogen_bonds_accepted": 0, "angle_from_the_leaving_atom": 164}], "other_changing_bonds": [{"atoms": "O5–H28", "length_ang": 1.253, "bond_order": 0.37}, {"atoms": "O14–H28", "length_ang": 1.174, "bond_order": 0.45}]}], "net_reaction": {"about": "That bond's reaction with the neutral reagent, between separate molecules in the continuum with no explicit water, each at 1 mol/L but for water, which is pure. Against eight measured equilibria, ωB97M-V's net reactions are 28 kJ/mol (109%) too favourable for the four in which HF replaces a borate's OH, and 6 (47%) off on average for the rest. Against the NBS tables (Wagman et al., J. Phys. Chem. Ref. Data 11, Suppl. 2, 1982), ωB97M-V in SMD hydrates a lone HF 14 kJ/mol (43%) too weakly, and a water 4 kJ/mol (16%) too strongly, which by itself makes the side with HF too high.", "smiles": "F + [OH][Ti]([OH])([OH])[O][Ti]([OH])([OH])[OH] >> [OH][Ti]([OH])([OH])[F] + [OH][Ti]([OH])([OH])[OH]", "free_energy_at_25_C_kJ_per_mol": {"ωB97M-V": -37.7, "PBE0-D3(BJ)": -33.2, "r²SCAN-D4": -36.6, "LC-ωPBE-D3(BJ)": -39.4, "CCSD(T)": -19.1, "ωB97M-V in C-PCM": -35.1}, "energy_without_thermal_terms_by_ωB97M-V_kJ_per_mol": -18.0}, "other_saddles_or_held_points": {"about": "These are the structures' own B3LYP-D4 energies, with no thermal terms, above the reactants' complex. None is on the paths above.", "list": [{"between": ["the products' complex", "an intermediate with the bond whole, and a new group other than water on the metal"], "is_a_saddle": true, "energy_kJ_per_mol": -7.2, "changing_bonds_ang": ["O–Ti 3.30"]}, {"between": ["intermediate 1", "an intermediate with the bond whole, and a new group other than water on the metal"], "is_a_saddle": true, "energy_kJ_per_mol": 15.6, "changing_bonds_ang": ["O–H 1.28", "O–H 1.53", "O–H 1.03", "O–H 1.15"]}, {"between": ["the products' complex", "an intermediate with the bond whole, and a new group other than water on the metal"], "is_a_saddle": true, "energy_kJ_per_mol": 23.9, "changing_bonds_ang": ["O–Ti 2.89"]}]}, "starts_in_the_search": 9209, "series": ["M(OH)₃–OM(OH)₃, in which what changes is the element M", "Ti(OH)₃–OTi(OH)₃ with each etchant"], "structures_ang": {"the separate cluster": ["O -1.790 0.089 1.139", "Ti -1.067 1.429 0.166", "O -0.587 2.858 1.194", "O -2.197 2.038 -1.131", "O 0.405 0.627 -0.563", "Ti 1.207 -0.985 -0.468", "O 2.856 -0.917 0.282", "O 0.030 -1.947 0.574", "O 1.415 -1.752 -2.107", "H -1.312 -0.775 1.121", "H -0.229 2.789 2.094", "H -2.827 1.477 -1.610", "H 3.134 -0.312 0.989", "H 0.258 -2.747 1.076", "H 0.703 -1.872 -2.757"], "the reactants' complex": ["O 1.691 -0.779 -2.066", "Ti -0.626 1.876 -1.148", "O -0.070 1.194 -2.833", "O 1.353 2.613 -0.895", "O -0.479 1.075 0.596", "Ti 0.064 -0.282 1.577", "O 0.101 -1.648 -0.099", "O -0.252 0.331 3.313", "O 1.881 -0.185 1.474", "F -2.374 -1.670 -0.865", "F 3.091 0.868 -0.566", "O 0.289 -2.342 2.590", "O -1.319 3.381 -1.187", "O -2.440 0.786 -1.317", "O -2.038 -1.061 1.596", "H 2.312 -0.207 -1.545", "H 0.121 1.781 -3.579", "H 2.094 1.916 -0.756", "H -0.799 -1.746 -0.516", "H 0.113 -0.127 4.085", "H 2.373 0.220 0.705", "H 1.082 -0.124 -2.483", "H 0.857 -2.341 3.377", "H 0.683 -2.993 1.988", "H 1.446 3.263 -0.183", "H 0.716 -1.352 -0.834", "H -2.428 -0.225 -1.183", "H -2.960 0.961 -2.116", "H -2.327 -1.359 0.686", "H -2.154 -1.823 2.183"], "saddle 1": ["O -1.595 -0.593 2.836", "Ti -1.564 -0.290 1.021", "O -3.330 -0.700 0.727", "O -1.368 0.544 -0.894", "O -0.740 -1.784 0.345", "Ti 0.800 -2.502 -0.275", "O 0.726 -3.193 -1.972", "O 2.149 -1.312 0.136", "O 1.129 -3.975 0.750", "F 0.389 -0.638 -2.225", "F -1.289 3.087 -0.615", "O 0.458 0.527 1.376", "O 1.230 2.710 0.018", "O 2.412 0.802 -1.655", "O -2.017 1.793 1.415", "H -0.880 -0.322 3.431", "H -3.683 -0.877 -0.159", "H -1.295 1.538 -0.962", "H 0.557 -2.418 -2.551", "H 2.455 -0.617 -0.494", "H 0.970 -4.023 1.706", "H -0.655 0.107 -1.468", "H 1.148 -0.112 1.083", "H 0.710 1.382 0.924", "H 1.658 2.177 -0.688", "H 0.326 2.942 -0.319", "H 1.633 0.289 -2.020", "H 3.045 0.895 -2.382", "H -1.747 2.433 0.674", "H -1.634 2.133 2.238"], "intermediate 1": ["O 1.939 1.731 2.359", "Ti 1.197 0.776 0.972", "O 2.372 0.237 -0.410", "O 1.136 2.651 -0.184", "O -0.555 0.784 0.699", "Ti -2.134 -0.056 0.089", "O -3.209 0.724 1.410", "O -0.883 -1.298 -1.229", "O -2.407 1.033 -1.335", "F -0.445 2.496 -2.143", "F -3.430 -1.364 -0.271", "O -1.440 -1.615 1.581", "O 0.980 -2.932 -0.061", "O 1.182 -0.953 1.808", "O 0.788 0.234 -2.696", "H 1.435 2.356 2.904", "H 2.737 -0.658 -0.326", "H 0.508 2.624 -0.984", "H -4.076 0.330 1.586", "H 1.761 -2.963 -0.635", "H -1.670 1.630 -1.669", "H -0.258 -1.938 -0.804", "H -0.483 -1.469 1.798", "H 0.332 1.109 -2.596", "H 1.986 2.986 -0.507", "H 1.194 -2.261 0.633", "H -1.507 -2.536 1.285", "H 1.809 -1.151 2.520", "H -0.307 -0.746 -1.828", "H 1.450 0.239 -1.966"], "saddle 2": ["O 0.784 0.807 3.063", "Ti 1.237 0.729 1.234", "O 2.937 0.091 0.690", "O 0.480 1.978 0.133", "O 0.304 -0.702 0.794", "Ti -1.021 -1.638 -0.194", "O -0.716 -3.223 0.150", "O 0.075 -1.325 -1.965", "O -3.601 0.402 -2.181", "F -1.186 0.817 -1.458", "F -2.450 -1.068 0.897", "O 2.677 -1.409 -1.534", "O -2.616 -1.985 -1.617", "O 2.459 2.637 1.871", "O -1.914 0.137 3.337", "H 1.024 1.601 3.566", "H 3.698 0.689 0.731", "H -0.195 1.600 -0.504", "H -3.093 -1.156 -1.919", "H 3.236 2.483 2.432", "H -2.677 0.709 -1.945", "H 1.073 -1.337 -1.839", "H 2.841 -0.841 -0.732", "H -0.963 0.381 3.270", "H -3.717 0.612 -3.120", "H -2.361 -2.464 -2.422", "H 3.212 -1.018 -2.241", "H 2.787 3.158 1.120", "H -0.199 -0.380 -2.098", "H -2.115 -0.285 2.478"], "intermediate 2": ["O 0.221 1.870 1.770", "Ti -0.987 1.916 0.327", "O -2.746 1.757 0.961", "O -0.662 3.299 -0.569", "O -0.717 0.416 -0.806", "Ti 0.008 -1.094 -1.301", "O -0.925 -1.455 -2.866", "O 1.374 -1.101 0.453", "O 1.138 -3.088 -1.716", "F 1.560 -0.412 -2.127", "F -0.972 -2.267 -0.191", "O 2.656 1.331 0.616", "O 1.786 2.373 -1.901", "O -2.593 -0.993 1.669", "O -0.098 -0.738 2.754", "H 0.139 1.047 2.302", "H -3.492 2.321 0.713", "H 0.946 2.733 -1.544", "H -1.582 -0.820 -3.190", "H -2.796 -0.074 1.389", "H 0.570 -3.875 -1.684", "H 0.877 -1.072 1.308", "H 2.524 1.745 -0.264", "H 0.024 -1.190 3.602", "H 1.582 -3.128 -2.577", "H 1.596 1.435 -2.100", "H 1.854 1.625 1.115", "H -2.169 -1.416 0.895", "H 1.933 -0.280 0.463", "H -1.048 -0.866 2.499"], "saddle 3": ["O 1.507 -0.356 2.090", "Ti -0.033 0.837 1.097", "O -1.807 1.477 0.689", "O 0.694 2.330 2.011", "O 0.646 0.958 -0.426", "Ti -0.712 0.137 -2.920", "O -1.624 -0.265 -4.245", "O -2.346 0.997 -1.784", "O -0.910 -1.378 -1.703", "F 1.037 -0.420 -3.460", "F -0.230 1.955 -3.187", "O 2.790 -0.342 -1.411", "O -1.122 0.267 3.291", "O -0.724 -1.179 0.817", "O 2.513 -2.236 0.494", "H 1.876 -1.104 1.533", "H -2.663 1.832 -2.161", "H 2.347 -0.525 -2.267", "H 2.101 0.216 -0.967", "H -1.571 -1.382 1.240", "H -1.514 -2.076 -1.995", "H -2.508 1.369 1.349", "H 2.269 0.173 2.372", "H 2.638 -1.644 -0.296", "H -0.471 -0.143 3.883", "H 0.449 2.439 2.943", "H -0.847 -1.318 -0.195", "H -1.428 1.054 3.769", "H -2.175 1.187 -0.799", "H 1.816 -2.859 0.236"], "the products' complex": ["O -0.245 3.593 -2.285", "Ti -0.081 2.074 -1.288", "O 1.305 2.218 -0.041", "O -1.620 1.669 -0.423", "O 0.358 0.711 -2.362", "Ti 1.158 -2.040 0.105", "O 0.084 -1.621 -1.129", "O 1.161 -0.230 1.250", "O 0.083 -2.698 1.529", "F 2.884 -1.371 -0.329", "F 1.768 -3.749 -0.372", "O -2.471 -0.849 -0.837", "O 3.771 1.154 -0.875", "O -2.460 -1.777 1.813", "O -1.178 0.638 2.235", "H -0.907 4.287 -2.134", "H 1.338 2.946 0.601", "H -2.046 0.783 -0.608", "H 0.303 -0.212 -1.963", "H -1.560 -2.188 1.748", "H 0.511 -2.944 2.364", "H 1.407 0.600 0.780", "H -1.559 -1.210 -1.010", "H -1.737 -0.176 2.176", "H 3.521 0.223 -0.703", "H 2.963 1.646 -0.618", "H -3.001 -1.073 -1.617", "H -2.665 -1.538 0.884", "H 0.299 0.006 1.697", "H -1.384 1.129 1.413"], "saddle 4": ["O 0.099 2.467 -1.002", "Ti -0.002 1.794 0.754", "O 1.528 2.283 1.747", "O -1.410 2.368 1.467", "O -0.035 -0.103 0.723", "Ti 1.278 -1.535 0.724", "O 2.159 -0.708 -0.756", "O 2.404 -0.211 2.150", "O 0.333 -2.759 -0.336", "F 0.540 -2.283 2.294", "F 2.835 -2.560 0.996", "O -1.254 -1.618 -2.273", "O 0.614 0.363 -2.717", "O -2.237 -0.864 0.053", "O -3.640 1.353 0.340", "H -0.567 3.094 -1.322", "H 1.461 2.820 2.552", "H -0.656 -2.157 -1.701", "H 3.032 -1.049 -1.001", "H -2.835 -0.055 0.071", "H -0.202 -3.405 0.150", "H 3.364 -0.295 2.043", "H -0.674 -0.854 -2.524", "H -2.873 1.830 0.760", "H 1.239 -0.071 -2.082", "H 0.355 1.173 -2.219", "H -2.047 -1.102 -0.907", "H -1.182 -0.512 0.428", "H 2.196 0.760 2.071", "H -3.821 1.834 -0.482"]}, "run_times": ["search by a learned potential (OrbMol-v2) plus a model of solvation (30 atoms): 846 s on 32 vCPUs (AMD EPYC).", "convergence of saddles, with the descents to their ends, by B3LYP-D4 in C-PCM water, in PySCF, 15 runs (30 atoms): 661 to 1,927 s each on 16 vCPUs (AMD EPYC, Intel Xeon).", "relaxation of the lowest candidates by B3LYP-D4 in C-PCM water, in PySCF, 9 runs (30 atoms): 300 to 1,047 s each on 16 vCPUs (AMD EPYC, Intel Xeon).", "search by a learned potential (OrbMol-v2) plus a model of solvation, 5 runs (15 to 30 atoms): 144 to 2,991 s each on 16 vCPUs (AMD EPYC, Intel Xeon).", "vibrations by B3LYP-D4 in C-PCM water, in PySCF, 9 runs (30 atoms): 1,019 to 2,391 s each on 32 vCPUs (AMD EPYC, Intel Xeon).", "def2-TZVPD single points in PySCF, in four functionals in SMD water, and in ωB97M-V also in C-PCM and a vacuum, 21 runs (30 atoms): 976 to 2,240 s each on 8 vCPUs (AMD EPYC, Intel Xeon).", "relaxation of the lowest candidates by B3LYP-D4 in C-PCM water, in PySCF (15 atoms): 377 s on 8 vCPUs (Intel Xeon).", "vibrations by B3LYP-D4 in C-PCM water, in PySCF (15 atoms): 313 s on 16 vCPUs (AMD EPYC).", "relaxation of the lowest candidates by B3LYP-D4 in C-PCM water, in PySCF, 5 runs (2 to 15 atoms): 12 to 178 s each on 4 vCPUs (AMD EPYC, Intel Xeon).", "vibrations by B3LYP-D4 in C-PCM water, in PySCF, 5 runs (2 to 15 atoms): 7 to 337 s each on 4 vCPUs (AMD EPYC, Intel Xeon).", "def2-TZVPD single points in PySCF, in four functionals in SMD water, and in ωB97M-V also in C-PCM and a vacuum, 6 runs (2 to 15 atoms): 11 to 500 s each on 4 vCPUs (AMD EPYC).", "search by a learned potential (OrbMol-v2) plus a model of solvation, 3 runs (2 to 9 atoms): 11 to 205 s each on 4 vCPUs (AMD EPYC, Intel Xeon)."]}